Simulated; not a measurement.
{"formula": "Ba4Zr3O10", "space_group": "I4/mmm", "property": "point defect", "of": {"defect": "O vacancy", "site": ["O", "4e", 0, 0, 0.0695]}, "method": {"name": "r²SCAN supercell at one k-point, searched from several starting structures in PBEsol, corrected for its size, and set against HSE06's band edges", "program": "VASP 6.6.1, with our DFT code for the band edges and the permittivity, and pydefect 0.10.1 for the correction", "known_error": "Seven anion vacancies' levels were 0.6 eV from measured ones on average; formation energies were 0.5 eV off for Schottky and Frenkel pairs, nearly all in halides, and a like calculation of neutral oxygen vacancies was 0.8 eV off."}, "notes": ["The remaining notes are on the crystal's structure and ground state.", "The gap in r²SCAN is typically 20 to 30% too narrow, by our tests."], "caution": "Some of these results are doubtful; see the notes after them.", "structure": {"cell": {"a": 4.204, "c": 30.258}, "sites": [["Ba", "4e", 0, 0, 0.2963], ["Ba", "4e", 0, 0, 0.4311], ["Zr", "2a", 0, 0, 0], ["Zr", "4e", 0, 0, 0.1399], ["O", "4c", 0, 0.5, 0], ["O", "4e", 0, 0, 0.0695], ["O", "4e", 0, 0, 0.2089], ["O", "8g", 0, 0.5, 0.139]], "relaxed_in": "r²SCAN", "starting_structure": "a calculated one from the Alexandria database"}, "values": {"host_band_gap_eV": 4.69, "stable_charges": [2, 1, 0], "further_charges_may_be_stable": true, "transition_levels": [{"charges": "+2/+1", "above_valence_band_eV": 3.53, "below_conduction_band_eV": 1.16}, {"charges": "+1/0", "above_valence_band_eV": 4.38, "below_conduction_band_eV": 0.31}], "formation_energy_with_fermi_level_at_valence_band_top_eV": {"+2": -6.61, "+1": -3.08, "0": 1.29}, "formation_energy_with_fermi_level_in_mid_gap_eV": -1.92, "growth_for_these_energies": {"favours_the_defect": "most", "chemical_potentials_from_elements_at_0_K_eV": {"O": -5.72}, "in_equilibrium_with": ["elemental Ba", "solid BaZrO₃ from the Materials Project"]}, "opposite_growth": {"chemical_potentials_from_elements_at_0_K_eV": {"O": -1.1}, "in_equilibrium_with": ["O₂ gas at 1000 K and 1 bar"], "adds_to_formation_energy_eV": 4.62}, "unpaired_electrons": {"+2": 0, "+1": 1, "0": 0}, "capture_of_a_carrier": {"charge_before": 1, "captures": "hole", "zero_phonon_line_eV": 3.53, "relaxation_energy_eV": 1.03, "mean_phonon_energy_meV": 54, "huang_rhys_factor": 19.3, "classical_barrier_to_nonradiative_capture_eV": 1.5, "emission_peak_if_radiative_eV": 2.49, "emission_width_at_300_K_eV": 0.63}}, "ground_state": {"method": "r²SCAN", "program": "our DFT code", "energy_above_hull_meV_per_atom": 0, "magnetic_order": "none"}, "notes_on_the_results": {"notes": ["Charges from +2 to 0 were calculated, in a supercell of 85 atoms whose images lie 9.4 Å apart. There, at one mean-value k-point, away from Γ, VASP relaxed eight defect structures with PBEsol, and then, with r²SCAN, the best at each charge that the defect held. A relaxation stops, often at its first step in the second functional, once it is predicted to gain under 4 meV more in the first or 8 meV in the second, and that gain is counted. One that runs out of steps may have up to 50 meV left. The size correction (after Kumagai and Oba) uses a static permittivity of 28 to 47 by axis. Of three sites it is on the one that is lowest at a charge of +2, by 0.14 and 0.20 eV in PBEsol. Its other charges were started only there, and on another site its levels may differ. Of the four sites that O has, only three were calculated.", "Aligned by the mean electrostatic potential, HSE06's valence-band top lies 0.72 eV below r²SCAN's, and its conduction-band bottom 0.28 eV above r²SCAN's, whose gap is 3.69 eV with the supercell's settings. Unless it is said below, a deep level stays put while those edges move, so its depth changes by that edge's shift.", "At a charge of +2, its 2 nearest Zr (at first 2.10 to 2.13 Å away) move about 0.2 Å outwards. At a charge of +1, with one unpaired electron and 36% of the atoms' spin on two Zr, its 2 nearest Zr (at first 2.10 to 2.13 Å away) move about 0.1 Å outwards. At a charge of 0, its 2 nearest Zr (at first 2.10 to 2.13 Å away) move about 0.05 Å outwards.", "At a charge of +1 the defect can capture a hole from the valence-band top, which frees 3.53 eV. The atoms then move, by 2.8 amu^½ Å in mass-weighted distance, and give 1.03 eV to phonons, so the emission peaks at 2.49 eV. Of that relaxation, 0.32 eV is the correction for the cell's size, mostly for the ions' polarisation beyond it. The motion and its forces are only those within the cell. By the forces that set off that motion, the phonons' mean energy is 54 meV, and so the Huang–Rhys factor is 19. That makes the band 0.55 eV wide at half its height in the cold, and 0.63 eV at 300 K. The two states' parabolas cross 1.5 eV up, which is the classical barrier to capture without light. Any error in HSE06's gap passes into these energies. Stiff modes rule the phonons' mean energy, so the Huang–Rhys factor is a lower bound. The hole is taken from its band's edge, though by this method it first traps itself in this crystal, by 0.51 eV, which would lower the zero-phonon line by as much. In our tests in GaN, this method's emission peaks were 0.15 to 0.9 eV too low.", "No run was made at a negative charge, since the search stops where PBEsol shows no level of the defect's own for more electrons, so such a state isn't ruled out.", "O₂ is taken as no richer than at 1000 K and 1 bar, and all else is at 0 K. With the Fermi level less than 3.30 eV above the valence-band top its energy is below zero, so it would form until it had pushed the Fermi level back.", "HSE06 often makes so wide a gap too narrow, by a few tenths of an eV or, in the widest, by over 2 eV, so levels may lie further from one edge or both than is given, and one just inside the true gap may be missed. The edges' error also passes into the formation energies of charged states, and of those with a shallow or localised carrier."]}, "run_times": {"this_property": ["Our DFT code, r²SCAN single point (17 atoms, 49 k-points): 16 s on 4 vCPUs (Intel Xeon Platinum 8124M).", "Our DFT code, HSE06 single point with band energies (17 atoms, 25 k-points, bands at 3 k-points): 31 s on 16 vCPUs (AMD EPYC).", "Our DFT code, r²SCAN single point with band energies (17 atoms, 81 k-points, bands at 4 k-points): 5 s on 16 vCPUs (AMD EPYC).", "Our DFT code, r²SCAN DFPT Γ-point phonons, permittivity and Born charges with their ground state (17 atoms, 49 k-points, further k-points of its own for the field's response): 30 s on 16 vCPUs (AMD EPYC).", "pydefect, finite-size charge corrections, 9 runs: 2 to 4 s each on 4 vCPUs, summing to 22 s.", "Its runs, timed or not, include those on the perfect crystal, and any on an element, but not those behind its hull of competing phases."]}}